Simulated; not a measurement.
{"formula": "PrCrO3", "space_group": "Pnma", "property": "band gap and magnetic moments under pressure", "method": {"name": "r²SCAN+U (U = 1 eV on Cr), from cells of slightly less and more volume with the shape and atoms relaxed, at 0 K", "program": "our DFT code", "known_error": "In our tests of r²SCAN on nine mostly stiff crystals without moments, the gap's dE/d ln V was on average 1.0 eV from the measured one and its dE/dP 7 meV per GPa, though a soft crystal's error per GPa can be many times that, and those tests say nothing of a magnet's slopes; none of those tests used our PAW files with 4f in the core."}, "notes": ["With 4f held in the core, the band edges are those of the other electrons, and the real crystal may have a 4f level between them.", "The remaining notes are on the crystal's structure and ground state.", "Pr is calculated as trivalent, with its 4f electrons held in the core, so their moment and levels are left out. Its PAW file is pslibrary's, regenerated with an added f projector that was set by agreement with VASP.", "Pr's filled 4f level can really lie above the anions' bands, and narrow the gap greatly.", "In our tests on oxides, the gap in r²SCAN with a U missed measured ones by 0.5 eV on average, and was about as often too wide as too narrow.", "r²SCAN+U can choose the wrong magnetic order, or give one to a crystal that really has none."], "caution": "Some of these results are doubtful; see the notes after them.", "values": {"gap_slope_with_pressure_meV_per_GPa": 6.2, "gap_slope_with_log_volume_eV": -1.15, "least_direct_gap_slope_with_log_volume_eV": -0.76, "log_moment_slope_with_log_volume": 0.24, "hydrostatic_bulk_modulus_GPa": 187}, "structure": {"cell": {"a": 5.507, "b": 7.748, "c": 5.474}, "sites": [["Pr", "4c", 0.0376, 0.25, 0.4914], ["Cr", "4a", 0, 0, 0], ["O", "4c", 0.4855, 0.25, 0.5748], ["O", "8d", 0.2165, 0.5403, 0.7163]], "relaxed_in": "r²SCAN+U (U = 1 eV on Cr)", "starting_structure": "a calculated one from the Materials Project"}, "ground_state": {"method": "r²SCAN+U", "program": "our DFT code", "energy_above_hull_meV_per_atom": 0, "band_gap_eV": 2.94, "magnetic_order_without_4f_moments": "antiferromagnetic"}, "notes_on_the_results": {"notes": ["With 2% less and more volume (steps of 0.02 in ln V), and the shape and atoms relaxed, in the same magnetic order, the pressure changes by +3.89 and −3.59 GPa, which is a bulk modulus of 187 GPa. Each 1% of volume changes a by 0.45%, b by 0.33% and c by 0.22%.", "The r²SCAN+U gap changes by +21 meV when squeezed and by −25 meV when stretched, so dE/d ln V is −1.15 eV and dE/dP is 6.2 meV per GPa.", "The least direct gap changes by +13 meV when squeezed and by −18 meV when stretched, so its dE/d ln V is −0.76 eV and its dE/dP is 4.1 meV per GPa.", "The integral of the spin density's size, which is 0.60 μB per atom, changes by −0.48% when squeezed and by +0.49% when stretched, so d ln m/d ln V is 0.24.", "A slope of under 1 eV in the volume is within the method's error, so even its sign is unsure."]}, "run_times": {"this_property": ["Our DFT code, r²SCAN+U relaxation in a fixed cell, 6 runs (20 atoms, 180 k-points, spin-polarised): from 28 s (2 steps) to 56 s (4 steps) on 16 vCPUs (AMD EPYC), summing to 4.5 min.", "Our DFT code, r²SCAN+U single point with band energies, 3 runs (20 atoms, 180 k-points, spin-polarised): from 22 s to 37 s (both of those: bands at 75 k-points) on 16 vCPUs (AMD EPYC), summing to 83 s.", "Together these used 94 vCPU-minutes."]}}